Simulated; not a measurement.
{"series": "one dangling bond's passivants (at H111, a dangling bond on Si, backed by two Si and one O) in a stack of SiO₂ on strained Si₀.₇₅Ge₀.₂₅(001), by the passivant", "what_changes": "the passivant", "about": "These values are gathered from the members' own records, and the series may have further members that aren't given here. A pair of members is compared in the methods that have both. The methods disagree on it if two put it in opposite orders, each by more than any stated margin, and it's otherwise too close to tell if one is within that margin. Signs are counted likewise. A percentage is null where the mean size is within the margin. Agreement between methods doesn't show that they're right.", "quantities": [{"quantity": "the energy that passivation takes up, in eV, with atoms exchanged with their elements and the Fermi level at mid-gap in Si₀.₇₅Ge₀.₂₅", "methods_and_checks": ["Plane-wave PAW DFT, with waves that fade out about a cutoff of 510 eV and end at 561, the one k-point (¼, ¼, ¼) and 0.01 eV of Gaussian smearing. The meta-GGA r²SCAN and the screened hybrid HSE06 each relaxed all the atoms, at a fixed lattice. The learned potential PET-MAD proposed the forms. Each defect is in its lowest held charge, and a group such as OH is whole unless a note says otherwise. A layer's band edges are calculated apart, in the same functional on a k-mesh, and lined up by the potential at its inner atoms. They are the bulk material's, and lack a thin layer's confinement, though a monolayer's are those of the lone sheet. A crystal's have r²SCAN's shift from spin–orbit coupling, which nothing else has, and a glass's lie in the tails of its bands. Against 10 measured activation energies of H₂'s reaction with dangling bonds and of the H's loss, with zero-point terms, HSE06 was 0.35 eV off on average (16% of their size). That missed our marks, but beat predicting no change between like cases. The others' mean misses were: HISS 0.36 eV (17%), r²SCAN 0.39 eV (18%). At the Si and Ge of a channel, its barriers counted from H₂ in the gas were on average 0.33 eV too low (21%), and its energies to free an H atom 0.48 eV too high (18%). Some of the measured barriers count from H₂ dissolved in the oxide, which could move that first error by 0.1 eV (6%) either way. Those are all in Si, SiGe, SiC or SiO₂, and no other material's, passivant's or step's energy was checked. r²SCAN's anharmonic X–H stretches were on average 2.6% from 12 measured ones, some of them on free surfaces. That failed our check, as it did no better between like cases than predicting no change. Against 10 measured levels of dangling bonds at Si and SiC under SiO₂, HSE06 was 0.58 eV off on average (28% of the gap). That failed our check, as it did no better between like cases than predicting no change. On Si its +1/0 levels were on average 0.31 eV too low (28%), and its 0/−1 levels 0.13 eV too high (12%). On SiC those of a C adatom over a second-layer C, which may not be the measured centre, were 2.01 eV too high (62%). Against 46 measured levels of main-group defects in bulk crystals, placed in the middle of such stacks' channels, HSE06 gave a value for 43, and was 0.13 eV off on average (7% of the gap). That missed our marks, but beat predicting no change between like cases. Against 24 measured levels of transition metals placed likewise, HSE06 was 0.18 eV off on average (13% of the gap). That passed our check. Against 9 measured levels in insulators, which are less surely assigned, HSE06 gave a value for 7, and was 0.54 eV off on average (8% of the insulator's calculated gap), mostly too low. That missed our marks, but beat predicting no change between like cases. Against 36 measured valence offsets at insulators, HSE06 was 0.73 eV off on average (36% of their size), mostly too low. That missed our marks, but beat predicting no change between like cases. HSE06's isotropic hyperfine couplings were a median of 22% from 9 measured ones. That missed our marks, but beat predicting no change between like cases. On SiO₂ on strained Si₀.₇₅Ge₀.₂₅(001): The disorder of so small a cell leaves a built-in field of about 0.5 V/nm in the film, in HSE06, which shifts its levels with depth. The alloy's order has two planes of pure Si and two of half Ge in turn, which a trend with depth will follow. The three planes beside interface 2 have no Ge."], "members": [{"member": "Al in place of the Si", "HSE06": -1.22, "HISS": -1.31, "r²SCAN": -1.16}, {"member": "As in place of the Si", "HSE06": 0.01, "HISS": 0.07, "r²SCAN": 0.06}, {"member": "B in place of the Si", "HSE06": -0.49, "HISS": -0.4, "r²SCAN": -0.44}, {"member": "Br", "note": "The stack was built round an H atom at this site, so a larger passivant may have less room than one that was there as the insulator grew.", "HSE06": -0.33, "HISS": -0.41, "r²SCAN": -0.51}, {"member": "CH₃", "note": "The stack was built round an H atom at this site, so a larger passivant may have less room than one that was there as the insulator grew.", "HSE06": -0.64, "HISS": -0.78, "r²SCAN": -0.73}, {"member": "Cl", "note": "The stack was built round an H atom at this site, so a larger passivant may have less room than one that was there as the insulator grew.", "HSE06": -1.38, "HISS": -1.5, "r²SCAN": -1.58}, {"member": "F", "note": "The stack was built round an H atom at this site, so a larger passivant may have less room than one that was there as the insulator grew.", "HSE06": -4.85, "HISS": -5.09, "r²SCAN": -4.98}, {"member": "H", "HSE06": -1.06, "HISS": -1.13, "r²SCAN": -1.03}, {"member": "NH₂", "note": "The stack was built round an H atom at this site, so a larger passivant may have less room than one that was there as the insulator grew.", "HSE06": -1.55, "HISS": -1.74, "r²SCAN": -1.67}, {"member": "O", "note": "At mid-gap HSE06 has the charge 0 when bare, and −1 with the passivant. The stack was built round an H atom at this site, so a larger passivant may have less room than one that was there as the insulator grew. In HSE06 the passivant isn't only a cap, as it also bonds to other atoms: in charge +1, 0 and −1, Si2. Such a charge's energies aren't those of one bond.", "HSE06": -3.39, "HISS": -3.43, "r²SCAN": -3.66}, {"member": "OH", "note": "The stack was built round an H atom at this site, so a larger passivant may have less room than one that was there as the insulator grew.", "HSE06": -4.0, "HISS": -4.23, "r²SCAN": -4.09}, {"member": "P in place of the Si", "HSE06": -0.27, "HISS": -0.2, "r²SCAN": -0.2}, {"member": "S", "note": "At mid-gap HSE06 has the charge 0 when bare, and −1 with the passivant. The stack was built round an H atom at this site, so a larger passivant may have less room than one that was there as the insulator grew. In HSE06 the passivant isn't only a cap, as it also bonds to other atoms: in charge +1, Si2 and Si12; in charge 0 and −1, Si2. Such a charge's energies aren't those of one bond.", "HSE06": -0.25, "HISS": -0.16, "r²SCAN": -0.39}, {"member": "SH", "note": "The stack was built round an H atom at this site, so a larger passivant may have less room than one that was there as the insulator grew.", "HSE06": -0.05, "HISS": -0.16, "r²SCAN": -0.13}, {"member": "Sb in place of the Si", "HSE06": 0.34, "HISS": 0.4, "r²SCAN": 0.32}], "agreement": {"margin": 0.05, "all methods": {"on_each_member's_sign": {"agree": 13, "disagree": 0, "too_close_to_tell": 2}, "on_each_pair's_order": {"agree": 100, "disagree": 1, "too_close_to_tell": 4}}, "HISS against HSE06": {"on_each_member's_sign": {"agree": 13, "disagree": 0, "too_close_to_tell": 2}, "on_each_pair's_order": {"agree": 101, "disagree": 0, "too_close_to_tell": 4}, "mean_difference": -0.0627, "mean_absolute_difference_as_percent_of_the_mean_size": 8.5, "mean_absolute_difference_in_changes_between_members_as_percent_of_their_mean_size": 8.0}, "r²SCAN against HSE06": {"on_each_member's_sign": {"agree": 13, "disagree": 0, "too_close_to_tell": 2}, "on_each_pair's_order": {"agree": 102, "disagree": 1, "too_close_to_tell": 2}, "mean_difference": -0.0707, "mean_absolute_difference_as_percent_of_the_mean_size": 8.0, "mean_absolute_difference_in_changes_between_members_as_percent_of_their_mean_size": 7.4}}}, {"quantity": "the level 0/−1 with the passivant, in eV over the valence edge of Si₀.₇₅Ge₀.₂₅", "methods_and_checks": ["Plane-wave PAW DFT, with waves that fade out about a cutoff of 510 eV and end at 561, the one k-point (¼, ¼, ¼) and 0.01 eV of Gaussian smearing. The meta-GGA r²SCAN and the screened hybrid HSE06 each relaxed all the atoms, at a fixed lattice. The learned potential PET-MAD proposed the forms. Each defect is in its lowest held charge, and a group such as OH is whole unless a note says otherwise. A layer's band edges are calculated apart, in the same functional on a k-mesh, and lined up by the potential at its inner atoms. They are the bulk material's, and lack a thin layer's confinement, though a monolayer's are those of the lone sheet. A crystal's have r²SCAN's shift from spin–orbit coupling, which nothing else has, and a glass's lie in the tails of its bands. Against 10 measured activation energies of H₂'s reaction with dangling bonds and of the H's loss, with zero-point terms, HSE06 was 0.35 eV off on average (16% of their size). That missed our marks, but beat predicting no change between like cases. The others' mean misses were: HISS 0.36 eV (17%), r²SCAN 0.39 eV (18%). At the Si and Ge of a channel, its barriers counted from H₂ in the gas were on average 0.33 eV too low (21%), and its energies to free an H atom 0.48 eV too high (18%). Some of the measured barriers count from H₂ dissolved in the oxide, which could move that first error by 0.1 eV (6%) either way. Those are all in Si, SiGe, SiC or SiO₂, and no other material's, passivant's or step's energy was checked. r²SCAN's anharmonic X–H stretches were on average 2.6% from 12 measured ones, some of them on free surfaces. That failed our check, as it did no better between like cases than predicting no change. Against 10 measured levels of dangling bonds at Si and SiC under SiO₂, HSE06 was 0.58 eV off on average (28% of the gap). That failed our check, as it did no better between like cases than predicting no change. On Si its +1/0 levels were on average 0.31 eV too low (28%), and its 0/−1 levels 0.13 eV too high (12%). On SiC those of a C adatom over a second-layer C, which may not be the measured centre, were 2.01 eV too high (62%). Against 46 measured levels of main-group defects in bulk crystals, placed in the middle of such stacks' channels, HSE06 gave a value for 43, and was 0.13 eV off on average (7% of the gap). That missed our marks, but beat predicting no change between like cases. Against 24 measured levels of transition metals placed likewise, HSE06 was 0.18 eV off on average (13% of the gap). That passed our check. Against 9 measured levels in insulators, which are less surely assigned, HSE06 gave a value for 7, and was 0.54 eV off on average (8% of the insulator's calculated gap), mostly too low. That missed our marks, but beat predicting no change between like cases. Against 36 measured valence offsets at insulators, HSE06 was 0.73 eV off on average (36% of their size), mostly too low. That missed our marks, but beat predicting no change between like cases. HSE06's isotropic hyperfine couplings were a median of 22% from 9 measured ones. That missed our marks, but beat predicting no change between like cases. On SiO₂ on strained Si₀.₇₅Ge₀.₂₅(001): The disorder of so small a cell leaves a built-in field of about 0.5 V/nm in the film, in HSE06, which shifts its levels with depth. The alloy's order has two planes of pure Si and two of half Ge in turn, which a trend with depth will follow. The three planes beside interface 2 have no Ge."], "members": [{"member": "As in place of the Si", "note": "In HSE06 these two charges are never the lowest together.", "HSE06": 1.99, "HISS": 2.33, "TASK": 1.74, "r²SCAN": 1.66}, {"member": "O", "note": "The stack was built round an H atom at this site, so a larger passivant may have less room than one that was there as the insulator grew. In HSE06 the passivant isn't only a cap, as it also bonds to other atoms: in charge +1, 0 and −1, Si2. Such a charge's energies aren't those of one bond.", "HSE06": 0.17, "HISS": 0.36, "TASK": 0.03, "r²SCAN": 0.05}, {"member": "S", "note": "In HSE06 these two charges are never the lowest together. The stack was built round an H atom at this site, so a larger passivant may have less room than one that was there as the insulator grew. In HSE06 the passivant isn't only a cap, as it also bonds to other atoms: in charge +1, Si2 and Si12; in charge 0 and −1, Si2. Such a charge's energies aren't those of one bond.", "HSE06": 0.33, "HISS": 0.57, "TASK": 0.18, "r²SCAN": 0.16}], "agreement": {"margin": 0.05, "HISS against HSE06": {"on_each_member's_sign": {"agree": 3, "disagree": 0}, "on_each_pair's_order": {"agree": 3, "disagree": 0}, "mean_difference": 0.257, "mean_absolute_difference_as_percent_of_the_mean_size": 30.9, "mean_absolute_difference_in_changes_between_members_as_percent_of_their_mean_size": 8.2}, "TASK against HSE06": {"on_each_member's_sign": {"agree": 2, "disagree": 0, "too_close_to_tell": 1}, "on_each_pair's_order": {"agree": 3, "disagree": 0}, "mean_difference": -0.18, "mean_absolute_difference_as_percent_of_the_mean_size": 21.7, "mean_absolute_difference_in_changes_between_members_as_percent_of_their_mean_size": 6.0}, "r²SCAN against HSE06": {"on_each_member's_sign": {"agree": 2, "disagree": 0, "too_close_to_tell": 1}, "on_each_pair's_order": {"agree": 3, "disagree": 0}, "mean_difference": -0.207, "mean_absolute_difference_as_percent_of_the_mean_size": 24.9, "mean_absolute_difference_in_changes_between_members_as_percent_of_their_mean_size": 11.5}}}, {"quantity": "the binding energy against the free atoms or radicals, in eV, with the Fermi level at mid-gap in Si₀.₇₅Ge₀.₂₅", "methods_and_checks": ["Plane-wave PAW DFT, with waves that fade out about a cutoff of 510 eV and end at 561, the one k-point (¼, ¼, ¼) and 0.01 eV of Gaussian smearing. The meta-GGA r²SCAN and the screened hybrid HSE06 each relaxed all the atoms, at a fixed lattice. The learned potential PET-MAD proposed the forms. Each defect is in its lowest held charge, and a group such as OH is whole unless a note says otherwise. A layer's band edges are calculated apart, in the same functional on a k-mesh, and lined up by the potential at its inner atoms. They are the bulk material's, and lack a thin layer's confinement, though a monolayer's are those of the lone sheet. A crystal's have r²SCAN's shift from spin–orbit coupling, which nothing else has, and a glass's lie in the tails of its bands. Against 10 measured activation energies of H₂'s reaction with dangling bonds and of the H's loss, with zero-point terms, HSE06 was 0.35 eV off on average (16% of their size). That missed our marks, but beat predicting no change between like cases. The others' mean misses were: HISS 0.36 eV (17%), r²SCAN 0.39 eV (18%). At the Si and Ge of a channel, its barriers counted from H₂ in the gas were on average 0.33 eV too low (21%), and its energies to free an H atom 0.48 eV too high (18%). Some of the measured barriers count from H₂ dissolved in the oxide, which could move that first error by 0.1 eV (6%) either way. Those are all in Si, SiGe, SiC or SiO₂, and no other material's, passivant's or step's energy was checked. r²SCAN's anharmonic X–H stretches were on average 2.6% from 12 measured ones, some of them on free surfaces. That failed our check, as it did no better between like cases than predicting no change. Against 10 measured levels of dangling bonds at Si and SiC under SiO₂, HSE06 was 0.58 eV off on average (28% of the gap). That failed our check, as it did no better between like cases than predicting no change. On Si its +1/0 levels were on average 0.31 eV too low (28%), and its 0/−1 levels 0.13 eV too high (12%). On SiC those of a C adatom over a second-layer C, which may not be the measured centre, were 2.01 eV too high (62%). Against 46 measured levels of main-group defects in bulk crystals, placed in the middle of such stacks' channels, HSE06 gave a value for 43, and was 0.13 eV off on average (7% of the gap). That missed our marks, but beat predicting no change between like cases. Against 24 measured levels of transition metals placed likewise, HSE06 was 0.18 eV off on average (13% of the gap). That passed our check. Against 9 measured levels in insulators, which are less surely assigned, HSE06 gave a value for 7, and was 0.54 eV off on average (8% of the insulator's calculated gap), mostly too low. That missed our marks, but beat predicting no change between like cases. Against 36 measured valence offsets at insulators, HSE06 was 0.73 eV off on average (36% of their size), mostly too low. That missed our marks, but beat predicting no change between like cases. HSE06's isotropic hyperfine couplings were a median of 22% from 9 measured ones. That missed our marks, but beat predicting no change between like cases. On SiO₂ on strained Si₀.₇₅Ge₀.₂₅(001): The disorder of so small a cell leaves a built-in field of about 0.5 V/nm in the film, in HSE06, which shifts its levels with depth. The alloy's order has two planes of pure Si and two of half Ge in turn, which a trend with depth will follow. The three planes beside interface 2 have no Ge."], "members": [{"member": "Br", "note": "The stack was built round an H atom at this site, so a larger passivant may have less room than one that was there as the insulator grew.", "HSE06": 1.47, "HISS": 1.47, "r²SCAN": 1.66}, {"member": "CH₃", "note": "The stack was built round an H atom at this site, so a larger passivant may have less room than one that was there as the insulator grew.", "HSE06": 1.75, "HISS": 1.77, "r²SCAN": 1.83}, {"member": "Cl", "note": "The stack was built round an H atom at this site, so a larger passivant may have less room than one that was there as the insulator grew.", "HSE06": 2.68, "HISS": 2.7, "r²SCAN": 2.88}, {"member": "F", "note": "The stack was built round an H atom at this site, so a larger passivant may have less room than one that was there as the insulator grew.", "HSE06": 5.63, "HISS": 5.74, "r²SCAN": 5.83}, {"member": "H", "HSE06": 3.33, "HISS": 3.39, "r²SCAN": 3.36}, {"member": "NH₂", "note": "The stack was built round an H atom at this site, so a larger passivant may have less room than one that was there as the insulator grew.", "HSE06": 3.03, "HISS": 3.1, "r²SCAN": 3.15}, {"member": "O", "note": "At mid-gap HSE06 has the charge 0 when bare, and −1 with the passivant. The stack was built round an H atom at this site, so a larger passivant may have less room than one that was there as the insulator grew. In HSE06 the passivant isn't only a cap, as it also bonds to other atoms: in charge +1, 0 and −1, Si2. Such a charge's energies aren't those of one bond.", "HSE06": 6.11, "HISS": 5.96, "r²SCAN": 6.49}, {"member": "OH", "note": "The stack was built round an H atom at this site, so a larger passivant may have less room than one that was there as the insulator grew.", "HSE06": 4.39, "HISS": 4.45, "r²SCAN": 4.54}, {"member": "S", "note": "At mid-gap HSE06 has the charge 0 when bare, and −1 with the passivant. The stack was built round an H atom at this site, so a larger passivant may have less room than one that was there as the insulator grew. In HSE06 the passivant isn't only a cap, as it also bonds to other atoms: in charge +1, Si2 and Si12; in charge 0 and −1, Si2. Such a charge's energies aren't those of one bond.", "HSE06": 3.09, "HISS": 2.86, "r²SCAN": 3.34}, {"member": "SH", "note": "The stack was built round an H atom at this site, so a larger passivant may have less room than one that was there as the insulator grew.", "HSE06": 1.4, "HISS": 1.4, "r²SCAN": 1.57}], "agreement": {"margin": 0.05, "all methods": {"on_each_member's_sign": {"agree": 10, "disagree": 0}, "on_each_pair's_order": {"agree": 43, "disagree": 1, "too_close_to_tell": 1}}, "HISS against HSE06": {"on_each_member's_sign": {"agree": 10, "disagree": 0}, "on_each_pair's_order": {"agree": 44, "disagree": 1}, "mean_difference": -0.004, "mean_absolute_difference_as_percent_of_the_mean_size": 2.2, "mean_absolute_difference_in_changes_between_members_as_percent_of_their_mean_size": 5.9}, "r²SCAN against HSE06": {"on_each_member's_sign": {"agree": 10, "disagree": 0}, "on_each_pair's_order": {"agree": 44, "disagree": 0, "too_close_to_tell": 1}, "mean_difference": 0.177, "mean_absolute_difference_as_percent_of_the_mean_size": 5.4, "mean_absolute_difference_in_changes_between_members_as_percent_of_their_mean_size": 5.7}}}, {"quantity": "the level +1/0 with the passivant, in eV over the valence edge of Si₀.₇₅Ge₀.₂₅", "methods_and_checks": ["Plane-wave PAW DFT, with waves that fade out about a cutoff of 510 eV and end at 561, the one k-point (¼, ¼, ¼) and 0.01 eV of Gaussian smearing. The meta-GGA r²SCAN and the screened hybrid HSE06 each relaxed all the atoms, at a fixed lattice. The learned potential PET-MAD proposed the forms. Each defect is in its lowest held charge, and a group such as OH is whole unless a note says otherwise. A layer's band edges are calculated apart, in the same functional on a k-mesh, and lined up by the potential at its inner atoms. They are the bulk material's, and lack a thin layer's confinement, though a monolayer's are those of the lone sheet. A crystal's have r²SCAN's shift from spin–orbit coupling, which nothing else has, and a glass's lie in the tails of its bands. Against 10 measured activation energies of H₂'s reaction with dangling bonds and of the H's loss, with zero-point terms, HSE06 was 0.35 eV off on average (16% of their size). That missed our marks, but beat predicting no change between like cases. The others' mean misses were: HISS 0.36 eV (17%), r²SCAN 0.39 eV (18%). At the Si and Ge of a channel, its barriers counted from H₂ in the gas were on average 0.33 eV too low (21%), and its energies to free an H atom 0.48 eV too high (18%). Some of the measured barriers count from H₂ dissolved in the oxide, which could move that first error by 0.1 eV (6%) either way. Those are all in Si, SiGe, SiC or SiO₂, and no other material's, passivant's or step's energy was checked. r²SCAN's anharmonic X–H stretches were on average 2.6% from 12 measured ones, some of them on free surfaces. That failed our check, as it did no better between like cases than predicting no change. Against 10 measured levels of dangling bonds at Si and SiC under SiO₂, HSE06 was 0.58 eV off on average (28% of the gap). That failed our check, as it did no better between like cases than predicting no change. On Si its +1/0 levels were on average 0.31 eV too low (28%), and its 0/−1 levels 0.13 eV too high (12%). On SiC those of a C adatom over a second-layer C, which may not be the measured centre, were 2.01 eV too high (62%). Against 46 measured levels of main-group defects in bulk crystals, placed in the middle of such stacks' channels, HSE06 gave a value for 43, and was 0.13 eV off on average (7% of the gap). That missed our marks, but beat predicting no change between like cases. Against 24 measured levels of transition metals placed likewise, HSE06 was 0.18 eV off on average (13% of the gap). That passed our check. Against 9 measured levels in insulators, which are less surely assigned, HSE06 gave a value for 7, and was 0.54 eV off on average (8% of the insulator's calculated gap), mostly too low. That missed our marks, but beat predicting no change between like cases. Against 36 measured valence offsets at insulators, HSE06 was 0.73 eV off on average (36% of their size), mostly too low. That missed our marks, but beat predicting no change between like cases. HSE06's isotropic hyperfine couplings were a median of 22% from 9 measured ones. That missed our marks, but beat predicting no change between like cases. On SiO₂ on strained Si₀.₇₅Ge₀.₂₅(001): The disorder of so small a cell leaves a built-in field of about 0.5 V/nm in the film, in HSE06, which shifts its levels with depth. The alloy's order has two planes of pure Si and two of half Ge in turn, which a trend with depth will follow. The three planes beside interface 2 have no Ge."], "members": [{"member": "O", "note": "The stack was built round an H atom at this site, so a larger passivant may have less room than one that was there as the insulator grew. In HSE06 the passivant isn't only a cap, as it also bonds to other atoms: in charge +1, 0 and −1, Si2. Such a charge's energies aren't those of one bond.", "HSE06": -0.11, "HISS": -0.06, "TASK": -0.22, "r²SCAN": -0.18}, {"member": "S", "note": "In HSE06 these two charges are never the lowest together. The stack was built round an H atom at this site, so a larger passivant may have less room than one that was there as the insulator grew. In HSE06 the passivant isn't only a cap, as it also bonds to other atoms: in charge +1, Si2 and Si12; in charge 0 and −1, Si2. Such a charge's energies aren't those of one bond.", "HSE06": 0.45, "HISS": 0.61, "TASK": 0.31, "r²SCAN": 0.19}], "agreement": {"margin": 0.05, "HISS against HSE06": {"on_each_member's_sign": {"agree": 2, "disagree": 0}, "on_each_pair's_order": {"agree": 1, "disagree": 0}, "mean_difference": 0.105, "mean_absolute_difference_as_percent_of_the_mean_size": 37.5, "mean_absolute_difference_in_changes_between_members_as_percent_of_their_mean_size": 19.6}, "TASK against HSE06": {"on_each_member's_sign": {"agree": 2, "disagree": 0}, "on_each_pair's_order": {"agree": 1, "disagree": 0}, "mean_difference": -0.125, "mean_absolute_difference_as_percent_of_the_mean_size": 44.6, "mean_absolute_difference_in_changes_between_members_as_percent_of_their_mean_size": 5.4}, "r²SCAN against HSE06": {"on_each_member's_sign": {"agree": 2, "disagree": 0}, "on_each_pair's_order": {"agree": 1, "disagree": 0}, "mean_difference": -0.165, "mean_absolute_difference_as_percent_of_the_mean_size": 58.9, "mean_absolute_difference_in_changes_between_members_as_percent_of_their_mean_size": 33.9}}}]}